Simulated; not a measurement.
{"formula": "EuAg4Sb2", "space_group": "R-3m", "property": "Bader charges", "method": {"name": "r²SCAN, with Bader's analysis of the density", "program": "our DFT code", "known_error": "In our tests on over 100 crystals, our DFT code's and VASP's mean charges of an element differed by 0.01 e in the median, and by about 0.3 e at most, in perchlorates, where our DFT code's match a calculation with all the electrons."}, "notes": ["Sites are numbered by element in the order of the structure's list, and are given only where an element's atoms differ by 0.05 e or more.", "A Bader charge is not an oxidation state: in a salt it's usually smaller, and in an alloy it also counts how the atoms share the space.", "Our own script averages the atoms' charges, and gives any maximum of the density on a bond between two like atoms of a non-metal or metalloid to those atoms.", "Electrons between the atoms, as in an electride, count as an atom's unless the density has a maximum there.", "The values leave out spin–orbit coupling.", "The remaining notes are on the crystal's structure and ground state.", "r²SCAN puts Eu's filled 4f levels too high, which narrows the gap of a compound of divalent Eu or closes it, and its volume can be 5% too small.", "r²SCAN can choose the wrong magnetic order in a metal."], "values": {"mean_charges_e": {"Eu": 1.34, "Ag": -0.04, "Sb": -0.59}, "charges_of_unlike_sites_e": {"Ag1": 0.02, "Ag2": -0.1}, "mean_basin_volumes_Å3": {"Eu": 21.2, "Ag": 19.5, "Sb": 29.9}}, "structure": {"cell": {"a": 4.72, "c": 24.763}, "sites": [["Eu", "3a", 0, 0, 0], ["Ag", "6c", 0, 0, 0.1439], ["Ag", "6c", 0, 0, 0.435], ["Sb", "6c", 0, 0, 0.2585]], "relaxed_in": "r²SCAN", "starting_structure": "a measured one from the Crystallography Open Database"}, "ground_state": {"method": "r²SCAN", "program": "our DFT code", "energy_above_hull_meV_per_atom": 4, "magnetic_order": "ferromagnetic"}, "notes_on_the_results": {"notes": ["The remaining notes are on the crystal's structure and ground state.", "Spin–orbit coupling takes the ground state's density of states at the Fermi level from 0.24 to 0.29 per eV per atom."]}, "run_times": {"this_property": ["Our DFT code, r²SCAN single point with Bader charges (7 atoms, 784 k-points, spin-polarised): 27 s on 16 vCPUs (AMD EPYC)."]}}